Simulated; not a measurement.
{"formula": "Fe7O2F14", "space_group": "P-1", "property": "band gap", "method": {"name": "HSE06, without phonons or spin–orbit coupling", "program": "dft", "known_error": "In our tests on 44 magnetic insulators of 3d metals, HSE06 missed the measured gap, mostly an edge of absorption, by 0.7 eV on average, and was usually too wide."}, "notes": ["Coordinates of k are in the reciprocal axes of the conventional cell.", "The remaining notes are on the crystal's structure and ground state.", "r²SCAN+U can choose the wrong magnetic order, or give one to a crystal that really has none."], "structure": {"cell": {"a": 4.717, "b": 5.963, "c": 10.377, "alpha": 93.86, "beta": 90.16, "gamma": 92.14}, "sites": [["Fe", "1a", 0, 0, 0], ["Fe", "1c", 0, 0.5, 0], ["Fe", "1f", 0.5, 0, 0.5], ["Fe", "2i", 0.0127, 0.2329, 0.7431], ["Fe", "2i", 0.4962, 0.7185, 0.7489], ["O", "2i", 0.1659, 0.2496, 0.9098], ["F", "2i", 0.2367, 0.4734, 0.6805], ["F", "2i", 0.2395, 0.0242, 0.1856], ["F", "2i", 0.2374, 0.5149, 0.1688], ["F", "2i", 0.2442, 0.7882, 0.4029], ["F", "2i", 0.2546, 0.7271, 0.9195], ["F", "2i", 0.2557, -0.0016, 0.6595], ["F", "2i", 0.3169, 0.2373, 0.427]], "relaxed_in": "r²SCAN+U (U = 2.5 eV on Fe)", "starting_structure": "a calculated one from the Materials Project"}, "values": {"band_gap_eV": 1.45, "gap_type": "direct", "valence_top_at": "zone-boundary point k = (0.5, −0.5, 0)", "conduction_bottom_at": "zone-boundary point k = (0.5, −0.5, 0)", "least_direct_gap_eV": 1.45, "sizes_of_the_largest_moments_within_atomic_spheres_μB": {"Fe": 4.07, "F": 0.14}}, "ground_state": {"method": "r²SCAN+U", "program": "dft", "energy_above_hull_meV_per_atom": 76, "band_gap_eV": 0.84, "magnetic_order": "ferrimagnetic"}, "notes_on_the_results": {"notes": ["Both edges belong to the minority spin.", "The conduction bands are as low at the zone-boundary point k = (0.5, 0, −0.5), to within 0.01 eV."]}, "run_times": {"this_property": ["HSE06 single point with band energies (23 atoms, 24 k-points, bands at 5 k-points, spin-polarised): 93 s on 16 vCPUs (AMD EPYC)."]}}